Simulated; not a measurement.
{"step": "Si(CH3)3(N(C(CH3)(NCH(CH3)2))(CH(CH3)2))* → iPr-amd* + Si(CH3)3*", "abbreviations": {"iPr-amd": "N,N'-diisopropylacetamidinate, C8H17N2"}, "face": "Co(0001)", "about": "Part of a network of reactions for the thermal atomic layer deposition of Co on itself. The slab was cut from the crystal at rev-vdW-DF2's lattice (a = 2.478, c = 4.003 Å), and is 6.0 Å thick, with its lowest 50% of atoms held. It's a magnet in rev-vdW-DF2, with up to 1.7 μB on an atom, and the learned potentials that proposed its structures take no spin. In rev-vdW-DF2's tests of this slab with Cl, CO and an adatom, a finer k-mesh than the energies' moved an energy of adsorption by up to 0.02 eV (1.2%), a wider cell (where the site was the same) by 0.01 eV (0.7%), and more held layers by 0.02 eV (0.9%), where the percentages are of those energies' mean size. r²SCAN+rVV10 makes the clean slab a stronger magnet than rev-vdW-DF2 does (1.80 μB an atom against 1.67), and can stand apart on it: counted from CH₄ and H₂, it puts a C atom 0.67 eV higher, against at most 0.13 on the pure metals without spin.", "method": "Plane-wave PAW DFT in our DFT code. rev-vdW-DF2 made the structures and vibrations, from starts that learned potentials proposed, and r²SCAN+rVV10, optB88-vdW and RPBE are single points on those structures. optB88-vdW is close kin to rev-vdW-DF2, so their agreement shows little, and RPBE has no dispersion, so it binds large fragments too weakly. A star marks what is adsorbed. Each fragment is alone in its cell on a clean face, where a film that grows is crowded and rough. Energies are electronic, with no zero-point energy unless they say so. The slab is Co100, with its lowest 50 atoms held, in a cell of 1.33 nm² by 25 Å, with a dipole correction. Its k-mesh is 2×2 shifted for structures and 2×2 shifted for energies, which are extrapolated from a Gaussian smearing of 0.2 eV. Each energy had a search for lower electronic states. rev-vdW-DF2's also tested for a magnet, and the other methods have spin only where it found one. Wavenumbers are with the slab held still, so by the reduced mass the stretch of a bond to one of its atoms is too low, by up to about half where that atom is much the lighter. Reactants and products are each at their lowest found, and apart, from runs that aren't among those timed here. For a metal complex that any cycle doses, a whole silane, H2, O2, O3 and N2O, that is only among the forms in which it lands from the gas. Free molecules and solids were relaxed in rev-vdW-DF2 too, in cells and meshes of their own, and each method has one cutoff for them and the slab. Atoms count as bonded within 1.22 times the sum of their covalent radii plus 0.1 Å, and hollows of different stacking aren't told apart.", "search": "The learned potential PET-MAD began 18 scans and 40 guesses with the bonds half made, and refined the lowest, which it also tried at 24 other places. Another learned potential climbed from 32 copies of the lowest tops. DFT tried 3 of the lowest paths, and a lower one may exist. Moves between sites and conformers are taken to be faster than the step. One calculator jumped between all these structures, which is the likely cause of any warning on its trajectory's energy.", "known_errors": ["Against 15 barriers of small molecules on Ru, Rh, Ir and NiAl, derived from measurements (three are those of functionals that match molecular beams, one of them RPBE), the mean absolute error was 0.41 eV (46% of the mean size) in rev-vdW-DF2, 0.50 (55%) in r²SCAN+rVV10, 0.35 (39%) in optB88-vdW and 0.16 (18%) in RPBE. On average rev-vdW-DF2 put the 7 from the gas 0.56 eV (77%) too low, the 5 splittings on the surface 0.29 eV (31%) too low and the 3 recombinations 0.28 eV (22%) too high. In rev-vdW-DF2, 29 differences between them of over 0.2 eV (0.87 on average) were 58% off, and 86% had the right sign. So rev-vdW-DF2 missed our pass mark (0.2 eV and 25%, with differences under 50% off and 85% right in sign). RPBE met it. Trends between faces are barely tested. No measured case had a halogen, a precursor or a large ligand, or was on Mo or a silicide.", "A random 162 steps were searched again on PET-MAD alone, about three times as hard and from another seed. In rev-vdW-DF2 its top was over 0.1 eV lower (about 14% of a typical barrier) in 24, and that much higher in 11. Only 10 of the lower ones were converged saddles that lead to the products, and those were at most 0.5 eV lower.", "As a test of the program alone, VASP made r²SCAN+rVV10 single points on the same structures for 1099 steps of smaller fragments without spin. Its barriers differed from our DFT code's by a mean 0.004 eV (0.6% of their mean size), and by at most 0.03."], "outcome": "The top is a saddle that was converged on DFT's forces, with a negative curvature along its mode. DFT relaxations from its two sides gave the structures before and after it. Those could stop at 0.05 eV/Å, so either may be a shelf and no true minimum.", "top_above_the_reactants_eV": {"rev-vdW-DF2": 1.45, "r²SCAN+rVV10": 1.49, "optB88-vdW": 1.65, "RPBE": 3.07, "range": "1.62 eV, 85% of their mean size (0.20 eV without RPBE)"}, "top_above_the_free_molecule_eV": {"rev-vdW-DF2": 0.5, "r²SCAN+rVV10": 0.32, "optB88-vdW": 0.45, "RPBE": 3.82, "range": "3.50 eV, 275% of their mean size (0.18 eV without RPBE)", "signs": "agree"}, "reaction_energy_eV": {"rev-vdW-DF2": -1.12, "r²SCAN+rVV10": -1.33, "optB88-vdW": -0.91, "RPBE": -0.17, "range": "1.16 eV, 131% of their mean size (0.42 eV without RPBE)", "signs": "agree"}, "rates": {"about": "By transition-state theory, at kT/h over the highest in free energy of the top and the two sides, with no tunnelling, diffusion or count of equivalent paths. Where two fragments meet, a constant is per site, and is to be multiplied by both coverages. The adsorbate's atoms vibrate harmonically on a rigid slab, with imaginary modes and those under 50 cm⁻¹ raised to that, which understates the entropy of what is loosely bound.", "°C": [200, 300, 400], "forward": {"rev-vdW-DF2_zero_point_change_to_the_top_eV": -0.08, "rev-vdW-DF2_prefactor_over_the_top_at_300_°C_per_s": "4.6e+10", "log10_rate_constant_per_s": {"rev-vdW-DF2": [-3.9, -1.4, 0.4], "r²SCAN+rVV10": [-4.4, -1.8, 0.1], "optB88-vdW": [-6.1, -3.1, -1.1], "RPBE": [-21.1, -15.6, -11.7], "range": [17.2, 14.2, 12.1], "range_without_RPBE": [2.2, 1.7, 1.5]}}, "backward": {"rev-vdW-DF2_zero_point_change_to_the_top_eV": -0.05, "rev-vdW-DF2_prefactor_over_the_top_at_300_°C_per_s": "8.0e+10", "log10_rate_constant_per_s": {"rev-vdW-DF2": [-15.9, -11.3, -8.0], "r²SCAN+rVV10": [-18.6, -13.5, -9.9], "optB88-vdW": [-15.8, -11.2, -7.9], "RPBE": [-23.1, -17.2, -13.0], "range": [7.3, 6.0, 5.1], "range_without_RPBE": [2.8, 2.3, 2.0]}}, "from_the_gas": {"about": "Of an ideal gas that is trapped at every collision, and then either leaves or takes this step, on 15 sites a nm².", "collisions_per_site_and_s_at_10_Pa": [5500.0, 5000.0, 4600.0], "log10_chance_per_collision": {"rev-vdW-DF2": [-12.4, -11.5, -10.9], "r²SCAN+rVV10": [-10.4, -9.9, -9.5], "optB88-vdW": [-11.9, -11.1, -10.5], "RPBE": [-47.7, -40.7, -35.7], "range": [37.3, 30.8, 26.2], "range_without_RPBE": [2.0, 1.6, 1.4]}}}, "in_rev-vdW-DF2": {"apart": {"Si(CH3)3(N(C(CH3)(NCH(CH3)2))(CH(CH3)2))*": "no bond to the slab", "iPr-amd*": "N to 2 Co; H to 1 Co; N to 1 Co", "Si(CH3)3*": "Si to 3 Co"}, "along_the_path": {"before": {"eV_against_the_top_on_the_structures_mesh": -1.03, "parting_N17–Si28_Å": 1.86, "bonded": "C to 1 Co; N to 2 Co; H to 1 Co; N to 1 Co"}, "top": {"eV_against_the_top_on_the_structures_mesh": 0.0, "parting_N17–Si28_Å": 2.51, "bonded": "C to 1 Co; N to 2 Co; H to 1 Co; N to 1 Co; Si to 1 Co"}, "after": {"eV_against_the_top_on_the_structures_mesh": -2.39, "parting_N17–Si28_Å": 6.51, "bonded": "C to 1 Co; N to 2 Co (×2); Si to 3 Co"}}, "at_the_top": {"bonds_to_the_slab_Å": {"C5–Co(s)": [2.15], "N6–Co(s)": [2.04, 2.05], "H8–Co(s)": [1.82], "N17–Co(s)": [2.0], "Si28–Co(s)": [2.74]}, "own_bonds_Å": {"C1–C5": 1.52, "C5–N6": 1.4, "N6–C7": 1.5, "C7–C9": 1.53, "C7–C13": 1.53, "C5–N17": 1.43, "N17–C18": 1.5, "C18–C20": 1.52, "C18–C24": 1.54, "Si28–C29": 1.92, "Si28–C33": 1.91, "Si28–C37": 1.91}, "bader_charge_e": -0.55, "bader_charges_e": {"C1": 0.03, "C5": 0.61, "N6": -1.04, "C7": 0.31, "C9": 0.01, "C13": 0.03, "N17": -1.0, "C18": 0.3, "C20": 0.01, "C24": 0.02, "Si28": 2.21, "C29": -0.68, "C33": -0.68, "C37": -0.64}, "work_function_eV": {"clean": 5.22, "with_it": 3.94}, "d_band_centre_of_the_bonded_atoms_when_clean_eV": -1.39, "moment_of_the_cell_μB": {"clean": 165.6, "with_it": 164.06}, "largest_move_of_a_slab_atom_Å": 0.18, "wavenumbers_cm-1": "161i 45 60 71 78 91 103 107 121 133 145 156 163 175 176 197 204 208 215 225 233 253 258 279 286 291 311 332 350 374 378 410 417 445 477 524 579 586 606 616 640 678 706 712 723 769 784 806 824 834 864 867 892 911 928 929 964 982 1077 1083 1088 1094 1130 1136 1140 1183 1199 1207 1216 1235 1278 1290 1335 1338 1341 1353 1361 1362 1365 1383 1393 1397 1402 1406 1411 1417 1422 1425 1428 1440 1448 1453 1457 1464 2509 2722 2777 2804 2878 2907 2914 2921 2940 2944 2951 2965 2972 2975 2980 3003 3005 3011 3023 3024 3027 3029 3038 3041 3062 3071", "structure_Å": "C1 0.00 0.00 2.88; H2 0.46 0.98 2.69; H3 0.07 -0.19 3.97; H4 -1.05 0.07 2.59; C5 0.75 -1.06 2.10; N6 0.17 -2.28 1.75; C7 -0.89 -3.02 2.51; H8 -1.63 -3.43 1.75; C9 -0.33 -4.30 3.16; H10 0.13 -4.10 4.13; H11 -1.16 -5.01 3.31; H12 0.41 -4.78 2.50; C13 -1.80 -2.27 3.48; H14 -2.55 -3.00 3.85; H15 -1.26 -1.88 4.36; H16 -2.35 -1.46 2.99; N17 2.18 -0.97 2.16; C18 2.84 -2.12 2.85; H19 2.67 -3.02 2.21; C20 4.34 -1.94 2.99; H21 4.83 -1.67 2.02; H22 4.61 -1.16 3.72; H23 4.80 -2.88 3.31; C24 2.26 -2.45 4.24; H25 2.70 -1.83 5.03; H26 1.17 -2.31 4.28; H27 2.47 -3.50 4.48; Si28 3.12 1.27 2.78; C29 2.29 2.99 2.86; H30 1.19 2.97 2.87; H31 2.61 3.67 2.04; H32 2.63 3.47 3.80; C33 5.01 1.53 2.92; H34 5.62 0.73 2.47; H35 5.29 1.61 3.99; H36 5.29 2.48 2.41; C37 2.78 0.77 4.60; H38 3.01 1.68 5.17; H39 1.76 0.48 4.85; H40 3.47 -0.01 4.96; Co(s) -0.22 -1.05 0.17; Co(s) 1.00 -3.19 0.11; Co(s) -1.52 -3.20 -0.06; Co(s) 2.31 -0.97 0.16; Co(s) 3.47 1.14 0.07"}}, "notes": ["Si(CH3)3(N(C(CH3)(NCH(CH3)2))(CH(CH3)2))* is taken as it lands from the gas, with no full bond from its Si to the slab. A form with one may be much lower, and may be the one in which it lands on another face.", "Whatever has over nine atoms other than H is in a wider cell than the rest. Each energy is taken against its own cell's clean slab.", "In RPBE the reactant lies above the free molecule at this structure, so that method's rates here mean little."], "run_times": ["a search for a fragment's poses with the learned potential PET-MAD (140 atoms): 1,557 s on 16 vCPUs (AMD EPYC).", "a search for a step's saddles with the learned potential PET-MAD (140 atoms): 3,250 s on 16 vCPUs (AMD EPYC).", "rev-vdW-DF2 search for a saddle and its ends in our DFT code, with the learned potential PET-MAD choosing the steps, 2 runs (140 atoms): 6,445 to 16,310 s each on 16 vCPUs (Intel Xeon).", "rev-vdW-DF2 relaxation of a slab in our DFT code (100 atoms): 225 s on 16 vCPUs (AMD EPYC).", "rev-vdW-DF2 single point on a slab in our DFT code, with a search for lower electronic states, 3 runs (100 to 140 atoms): 409 to 685 s each on 16 vCPUs (AMD EPYC, Intel Xeon).", "r²SCAN+rVV10 single point on a slab in our DFT code, with a search for lower electronic states, 2 runs (100 to 140 atoms): 836 to 1,307 s each on 16 vCPUs (Intel Xeon).", "optB88-vdW single point on a slab in our DFT code, with a search for lower electronic states, 2 runs (100 to 140 atoms): 289 to 345 s each on 16 vCPUs (AMD EPYC).", "RPBE single point on a slab in our DFT code, with a search for lower electronic states, 2 runs (100 to 140 atoms): 297 to 325 s each on 16 vCPUs (AMD EPYC, Intel Xeon).", "searches for saddles and their ends with a learned potential, and not DFT (140 atoms): 41 s on one shared H100.", "rev-vdW-DF2 force constants of an adsorbate by finite differences in our DFT code, 7 runs (140 atoms): 1,923 to 3,228 s each on 16 vCPUs (AMD EPYC, Intel Xeon)."]}